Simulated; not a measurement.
{"formula": "Tl2Pb3US6", "space_group": "C2/m", "property": "effective masses", "method": {"name": "r²SCAN+rVV10 without spin–orbit coupling or phonons, as the bare bands' conductivity masses, averaged over each edge's carriers at 300 K", "program": "Our DFT code and BoltzTraP2 26.3.1"}, "notes": ["A carrier's mass is the harmonic mean over directions.", "The distance to the next band is the least at one k-point, among the states within 0.1 eV of the edge.", "The moments are held in their order, which a real crystal may have lost at 300 K. Another order, even of nearly the same energy, can halve or double a heavy mass.", "Values are capped at 50 mₑ. A heavier mass is only rough, and the interpolation's noise can make it far too light.", "In reality an actinide's 5f bands are much changed by spin–orbit coupling and by correlation, which are left out, so the figures for any edge that is made of them are only a rough guide.", "The remaining notes are on the crystal's structure and ground state.", "A partly filled 5f shell has several states in r²SCAN, and a calculation can end in one that is up to 0.1 eV per atom above the lowest, with another gap and another ranking of the magnetic orders.", "The ground state's moments on uranium are the spins alone, without the orbital moments that spin–orbit coupling brings. The real moments on uranium, and their order, may be quite different, or they may vanish.", "r²SCAN puts the filled 5f levels of uranium too high and the empty ones too low, so the real gap may be much wider than r²SCAN's.", "The ground state's two gaps alone don't show whether spin–orbit coupling has inverted the bands.", "With spin–orbit coupling a gap in r²SCAN+rVV10 is usually too narrow, unless the bands are inverted, so it needn't be nearer the real one than the gap without.", "r²SCAN+rVV10 can choose the wrong magnetic order, or give one to a crystal that really has none."], "caution": "Some of these results are doubtful; see the notes after them.", "values": {"electron_mass_mₑ": 3.3, "electron_masses_by_direction_mₑ": {"at 2° from [101]": 2.4, "along b": 3.0, "at 4° from [10−1]": 6.6}, "electron_density_of_states_mass_mₑ": 2.9, "effective_density_of_conduction_states_at_300_K_per_cm3": 1.2e+20, "distance_to_the_next_conduction_band_of_its_spin_eV": 0.0, "hole_mass_mₑ": 22, "hole_masses_by_direction_mₑ": {"at 18° from the normal to the ab plane": 15, "along b": 17, "at 18° from a": "over 50"}, "hole_density_of_states_mass_mₑ": 17, "effective_density_of_valence_states_at_300_K_per_cm3": 1.7e+21, "distance_to_the_next_valence_band_of_its_spin_eV": 0.0}, "structure": {"cell": {"a": 7.466, "b": 12.929, "c": 7.179, "beta": 110.11}, "sites": [["Tl", "4g", 0, 0.1691, 0], ["Pb", "2c", 0, 0, 0.5], ["Pb", "4h", 0, 0.3403, 0.5], ["U", "2b", 0, 0.5, 0], ["S", "4i", 0.2864, 0, 0.2591], ["S", "8j", 0.225, 0.3553, 0.2396]], "relaxed_in": "r²SCAN+rVV10", "starting_structure": "a calculated one from the Alexandria database"}, "ground_state": {"method": "r²SCAN+rVV10", "program": "our DFT code", "energy_above_hull_meV_per_atom": 23, "magnetic_order": "antiferromagnetic", "kind_of_order_is_decided_in_this_method": false}, "repeats": [{"of": "a calculation of effective masses", "report": ["Carrier masses, on the structure that our DFT code relaxed, by BoltzTraP2 on VASP's bands in r²SCAN+rVV10 without spin–orbit coupling, whose gap is 0.92 eV. They are averaged over the carriers in all of a band edge's valleys at 300 K, with one relaxation time.", "Electrons: 2.55 mₑ at 7° from [10−1], 3.19 along b and 3.49 at 10° from [101], with a harmonic mean of 3.02. Their density-of-states mass, with all bands and valleys, is 1.86 mₑ. At the edge's own wavevector, the next band of its spin lies 0.09 eV higher. Among the states within 0.1 eV of the edge, that vertical distance falls to about 0.07 eV.", "Holes: 8.46 mₑ at 15° from the normal to the ab plane, 12.2 along b and 88 at 15° from a, with a harmonic mean of 14.2. Their density-of-states mass, with all bands and valleys, is 7.50 mₑ. At the edge's own wavevector, the next band of its spin lies 0.17 eV lower. Among the states within 0.1 eV of the edge, that vertical distance falls to about 0.08 eV.", "A mass over 50 mₑ is only rough, and the interpolation's noise can make it far too light.", "The magnetic cell is twice as large as the crystal's primitive cell. That folds the bands, so the next band can be the same one, brought from another wavevector.", "Each run chooses its own uniform k-mesh, which here has 90 points, so part of any difference from another run may be the mesh's.", "In reality an actinide's 5f bands are much changed by spin–orbit coupling and by correlation, which are left out, so the figures for any edge that is made of them are only a rough guide."], "run_times": {"this_calculation": ["BoltzTraP2, band interpolation and Boltzmann transport (24 atoms, 12 bands, 233 irreducible k-points): 6 s on 4 vCPUs (AMD EPYC)."]}}], "notes_on_the_results": {"notes": ["Spin–orbit coupling, which is left out, takes much of r²SCAN+rVV10's gap, so the real masses may be far from these, and even several times lighter.", "Holes: 15.0 mₑ at 18° from the normal to the ab plane, 17.1 along b and 80 at 18° from a, with a harmonic mean of 21.8. Their density-of-states mass, with all bands and valleys, is 16.8 mₑ. At the edge's own wavevector, the next band of its spin lies 0.02 eV lower. Among the states within 0.1 eV of the edge, that vertical distance falls to zero.", "The gap of these bands, 1.00 eV, is well under HSE06's, 1.80, so their edges may be other states than the real ones, or have other shapes.", "The magnetic cell is twice as large as the crystal's primitive cell. That folds the bands, so the next band can be the same one, brought from another wavevector.", "The remaining notes are on the crystal's structure and ground state.", "The magnetic order is undecided, since the orders that were compared may have ended in different structures or states."], "on_the_method": {"known_error": "We have no test on magnets or on bands as narrow as its electrons' and holes', whose masses depend strongly on the functional, and whose real carriers often hop as small polarons."}}, "run_times": {"this_property": ["Our DFT code, r²SCAN+rVV10 single point with band energies, 7 runs (24 atoms, 75 k-points, spin-polarised): from 31 s (bands at 30 k-points) to 4.2 min (bands at 320 k-points) on 16 vCPUs, summing to 18 min.", "BoltzTraP2, band interpolation and Boltzmann transport (24 atoms, 12 bands, 431 irreducible k-points): 11 s on 4 vCPUs (AMD EPYC).", "Together these used 4.9 vCPU-hours."]}}